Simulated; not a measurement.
{"formula": "Rb2CdCrCl6", "space_group": "I4/mmm", "property": "magnetic ordering temperature, exchange couplings and magnons", "method": {"name": "r²SCAN+U+rVV10 (U = 1 eV on Cr) fit to collinear orders' energies, with a classical Monte Carlo", "program": "The DFT code and UppASD 6.0.2", "known_error": "On oxides and fluorides with a U it was mostly too low, and came within a quarter of the measured ordering temperature for 7 of 9 in our first test but only 1 of 11 in a second, where it gave 0.1 to 2 times the measured one, and it was far too high for a ferromagnetic iodide."}, "notes": ["The couplings are from the energies of collinear orders, with the relaxed crystal held. 10 runs were made, in cells of up to 40 atoms. The k-meshes have 72 to 108 points.", "The Curie–Weiss temperature is much rougher than an ordering temperature, and can have the wrong sign where couplings compete.", "A coupling's neighbours are the number of such pairs that an atom of its first site has, on average.", "With the same couplings, quantum spins S would have mean-field and Curie–Weiss temperatures (S + 1)/S times as large as these classical ones.", "With a U the couplings and magnons may still be too strong. Classical spins order too low, which can hide that in the temperature.", "The remaining notes are on the crystal's structure and ground state.", "In our tests on five chlorides and bromides, the gap in r²SCAN with a U was up to 1.5 eV too narrow.", "r²SCAN+U+rVV10 can choose the wrong magnetic order, or give one to a crystal that really has none.", "With a U, an order of the d orbitals can distort a crystal far more than it really does."], "caution": "The crystal's structure or ground state is in some doubt; see the notes after the results.", "structure": {"cell": {"a": 7.13, "c": 10.392}, "sites": [["Rb", "4d", 0, 0.5, 0.25], ["Cd", "2a", 0, 0, 0], ["Cr", "2b", 0, 0, 0.5], ["Cl", "4e", 0, 0, 0.2418], ["Cl", "8h", 0.2622, 0.2622, 0]], "relaxed_in": "r²SCAN+U+rVV10 (U = 1 eV on Cr)", "starting_structure": "a calculated one from the Alexandria database"}, "values": {"curie_temperature_K": 48, "mean_field_temperature_K": 62, "curie_weiss_temperature_K": 62, "model_keeps_the_order": true, "magnon_bandwidth_meV": 17, "spin_wave_stiffness_meV_Å2": 62, "exchange_stiffness_pJ_per_m": 0.38, "mean_spins_with_what_they_induce_μB": {"Cr": 4.0}, "chief_couplings": [{"pair": "Cr–Cr", "distance_Å": 7.24, "neighbours": 8, "J_meV": 2.08}, {"pair": "Cr–Cr", "distance_Å": 10.08, "neighbours": 4, "J_meV": -0.14}]}, "ground_state": {"method": "r²SCAN+U+rVV10", "program": "dft", "energy_above_hull_meV_per_atom": 18, "magnetic_order": "ferromagnetic"}, "notes_on_the_results": {"notes": ["They are fitted to E = −Σ J e·e over pairs of unit vectors, so a positive J favours parallel spins. There are 3 couplings, out to 10.1 Å, which take in those of longer bonds. Of the couplings, 1 is too small to tell from none, and taken as none. The fit misses the energies by 0.06 meV per spin, where those energies span 17 meV per spin.", "All of one atom's couplings add up to: Cr +16.1 meV.", "In the model this order is stable against every small turn, so no spiral, canting or other order lies lower.", "The magnons are from linear spin-wave theory without anisotropy. Their stiffness is the geometric mean of three principal values that run from 46 to 110 meV Å².", "The remaining notes are on the crystal's structure and ground state.", "The crystal's relaxation began in space group Fm-3m with 10 atoms in the primitive cell, and didn't keep that symmetry.", "The gap depends on the magnetic order: on the k-points of the final runs in r²SCAN+U+rVV10, an order with opposed spins at +7.7 meV per Cr has a gap about 0.4 eV wider than the given order's."]}, "run_times": {"this_property": ["r²SCAN+U+rVV10 single point, 10 runs (spin-polarised): from 33 s (20 atoms, 108 k-points) to 15 min (40 atoms, 72 k-points) on 16 vCPUs (Intel Xeon), summing to 25 min.", "UppASD, classical Heisenberg Monte Carlo temperature scan with the model's ground state and spin waves (1 spin and 6 couplings per cell, supercells of some thousands of spins): 22 s on 16 vCPUs (AMD EPYC).", "Together these used 6.7 vCPU-hours."]}}